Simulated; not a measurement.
{"formula": "Li2RhAl", "space_group": "F-43m", "property": "surface energy and work function", "of": {"face": "(1 0 0)", "terminations": ["LiRh, with LiAl at 1.49 Å beneath it as cut", "LiAl, with LiRh at 1.49 Å beneath it as cut"]}, "method": {"name": "r²SCAN on a slab", "program": "dft", "known_error": "In our r²SCAN tests, work functions were 0.2 eV too low on average and up to 0.7 (37 faces of 16 crystals), and five elements' mean surface energies within 21% of measurement; compounds' are untested."}, "notes": ["The surface stress is rough: in our test on one face of a metal, it went from 0.8 to 1.9 N/m with the mesh and the thickness.", "The cut breaks 22.5 Li–Al (2.58 to 2.98 Å), 22.5 Li–Rh (2.58 to 2.98 Å), 11.3 Li–Li (2.58 Å) and 11.3 Rh–Al (2.58 Å) bonds per nm², for the two new faces together.", "The slab's two sides differ, so its energy and stress are their means, and any pair of numbers is in the order of the terminations.", "The slab is bare and stoichiometric. A learned potential (PET-OMat) chose its cut and starting positions, from which r²SCAN relaxed it, with its middle held. A reconstruction may have been missed, and no other thickness was tried."], "caution": "Some of these results are doubtful; see the notes after them.", "structure": {"cell": {"a": 5.959}, "sites": [["Li", "4a", 0, 0, 0], ["Li", "4c", 0.25, 0.25, 0.25], ["Rh", "4b", 0.5, 0.5, 0.5], ["Al", "4d", 0.75, 0.75, 0.75]], "relaxed_in": "r²SCAN", "starting_structure": "a measured one from the Crystallography Open Database", "slab": {"atoms": 20, "thickness_A": 14.9, "surface_cell": {"a": 4.21, "b": 4.21, "gamma": 90.0}}}, "values": {"mean_surface_energy_J_per_m2": 1.35, "work_function_eV": [3.47, 3.25], "mean_tensile_surface_stress_averaged_over_directions_N_per_m": 1.3, "outer_atoms_move_out_from_slab_middle_A": [{"Li": 0.42, "Rh": -0.21}, {"Al": -0.18, "Li": 0.29}]}, "ground_state": {"method": "r²SCAN", "program": "dft", "energy_above_hull_meV_per_atom": 99, "magnetic_order": "none"}, "notes_on_the_results": {"notes": ["The final run, on a finer mesh than the relaxation's, leaves forces of up to 0.09 eV/Å, so the moves are rough.", "Another cut of this face gives 1.42 J/m²."]}, "run_times": {"this_property": ["The learned potential PET-OMat, first guess at the structure, which DFT may not use (4 atoms): 8 s on 4 vCPUs (Intel Xeon).", "The learned potential PET-OMat, screening and relaxations of candidate slabs, 3 runs (at most 112 atoms): from 28 s (1 face) to 73 s (7 faces) on 16 vCPUs (Intel Xeon), summing to 2.2 min.", "r²SCAN relaxation in a fixed cell, 4 runs (cell with vacuum): from 11 s (20 atoms, 81 k-points, 4 steps) to 43 s (40 atoms, 49 k-points, 4 steps) on 16 vCPUs, summing to 93 s.", "r²SCAN single point, 4 runs (cell with vacuum): from 9 s (20 atoms, 169 k-points) to 37 s (40 atoms, 100 k-points) on 16 vCPUs (AMD EPYC), summing to 79 s.", "r²SCAN single point, 4 runs: from 37 s (4 atoms, 3,211 k-points) to 77 s (4 atoms, 4,030 k-points) on 4 vCPUs (Intel Xeon), summing to 3.8 min.", "Together these used 96 vCPU-minutes.", "These runs were for 4 cuts of its faces together."]}}